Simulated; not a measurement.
{"property": "binding of a point defect to a dislocation", "host": "GaSb", "host_structure": "zinc-blende", "dislocation": "30° Shockley partial", "burgers_vector": "1/6⟨112⟩, 2.50 Å long", "line": "⟨110⟩", "glide_plane": "{111}", "core": "Sb core", "form": "glide set, with its core atoms paired along the line", "defect": "Zn in place of Ga", "series": ["Substitutes for Ga, and its vacancy, at the 30° Shockley partial (Sb core) in GaSb, by defect", "Zn in place of Ga at the dislocations of GaSb, by dislocation"], "definition": "The defect's energy in the perfect crystal less that at its best place found at the core, each over the same cell without it, so that a positive value means attraction. The defect is defined by the atoms added and removed, and may take any shape. The main value has the Fermi level at the middle of each method's own gap, and on each side the charge that HSE06 makes stable there, among those found. The cores' own bands keep their filling.", "cell": "A periodic cell of 576 atoms, 17.3 Å long along the line, has two straight dislocations of opposite sign, joined by a ribbon of intrinsic stacking fault. Each lies 21 Å from the nearest other, and the cell was strained to cancel its mean stress, except along the line. The two cores are chemically unlike, and can carry opposite charges, which shifts each one's electrostatic potential. One dislocation takes the defect.", "method": "Plane-wave PAW DFT in our DFT code, at 0 K, with no vibrations or spin–orbit coupling. Every run has a cutoff of 330 eV (the middle of its fade, and below the program's default for many elements), with our DFT code's larger frozen core for Sb, and Gaussian smearing of 0.01 eV. r²SCAN relaxed the structures, at its own lattice. The values in HSE06 and a dielectric-dependent r²SCAN hybrid (6.4% exact exchange, which is 1/ε∞ in r²SCAN) are single points on those. Each supercell's energy follows our DFT code's search for lower electronic states, magnetic ones included. The reference is a perfect supercell of 576 atoms with the same length along the line. Forces are under 0.02 eV/Å, at the k-point (¼, ¼, ¼). Charged cells have Kumagai and Oba's correction, with r²SCAN's static permittivity (a mean of 16.8), and the two cells are aligned by the potential at the atoms farthest from the cores. A charge counts only where our own test finds its carriers bound to the defect, and not spread through the cell or along a core. A carrier that only a hybrid's own relaxation would trap is missed.", "search": "At the core the learned potential PET-MAD made 68 relaxations, from unlike sites and from random leaps. At each charge of the main search another learned potential relaxed 48 starts. DFT relaxed 13 structures: the lowest of those and some sites picked for their strain or bonding, and at other charges its own lowest and some with a bond opened. The perfect crystal was searched likewise, with 3 in DFT.", "known_errors": "This kind of calculation missed its small check against measurements. In Si, r²SCAN binds neutral O 44% and neutral B 90% more strongly than measured, and neutral Au 53% more weakly, though measurements average over sites. A weaker check of sites, mostly against images of nitride alloys, passed with 9 of 10: in eight cases in GaN, AlN and diamond (four from one experiment) r²SCAN puts the solute on the observed side of the core, as its size alone would, and in GaN it picks the dislocation that gathers more Al, but not the one that gathers more Mg. Binding energies in other hosts, and the charge levels, are unchecked. In 15 repeats, a cell with 1.8 times the atoms changed r²SCAN's binding by 0.025 eV (3%) on average, and by up to 0.08 eV (20%) for a charged dopant in GaAs. In 5, a longer line changed it by 0.016 eV (1%) on average. In 29 random cases, two searches from different seeds, one twice as wide and neither with exchanges of atoms, gave main values within 0.05 eV in 25. For a vacancy and an interstitial in SiC they differed by 0.6 and 0.7 eV (19 and 66%). In 6 cases the energy at some charge differed by over 0.1 eV, so the other charges and the levels are less sure. On 67 bindings in 14 semiconductors, r²SCAN in VASP differed by 0.024 eV (2%) on average, and at most by 0.18 eV (43%), for Cu in InP. That leaves out five in which VASP ended in another spin state, and those in which it gave no value. In 58 tests of r²SCAN, PBEsol and RPBE on small cells, these settings gave forces within 0.5% of those at 600 eV with the default cores.", "doubts": ["A charged defect's binding here includes the electrostatic potential of a charged line, which depends on the distance to the other core, and in a real crystal on its screening.", "Some of these results are doubtful; see the notes after them."], "charge": {"at_the_core": -1, "in_the_perfect_crystal": -1}, "binding_energy_eV": {"r²SCAN": 0.26, "HSE06": 0.29, "dielectric-dependent r²SCAN hybrid": 0.28}, "agreement": "All find attraction. They span 0.03 eV, or 11% of their mean size.", "by_charge": {"+1": {"r²SCAN at the core": "leaves holes in a band", "r²SCAN in the perfect crystal": "leaves holes in a band"}, "0": {"r²SCAN at the core": "leaves holes in a band", "r²SCAN in the perfect crystal": "leaves holes in a band"}, "−1": {"r²SCAN at the core": "4 Sb at 2.64–2.68 Å, 0.0 μB", "r²SCAN in the perfect crystal": "4 Sb at 2.62 Å, 0.0 μB", "binding_eV": {"r²SCAN": 0.26, "HSE06": 0.29}}}, "charge_levels": {"about": "Transitions between the charges that count, in eV above the perfect crystal's valence edge, so with no shallow, hydrogen-like ones. HSE06 has only the charges that r²SCAN makes stable in or near its gap, at the core or in the crystal. The core's are given only within the window in which the clean core stays neutral, as judged by the clean array's bands and by opening a bond to trap two carriers.", "r²SCAN": {"crystal's_gap": 0.42, "in_the_perfect_crystal": "none found", "window": [0.09, 0.36], "at_the_core": "none found", "binding_eV_with_the_Fermi_level_at_the_window's_ends": [0.26, 0.26]}, "HSE06": {"crystal's_gap": 0.78, "in_the_perfect_crystal": "none found", "window": [0.1, 0.65], "at_the_core": "none found", "binding_eV_with_the_Fermi_level_at_the_window's_ends": [0.29, 0.29]}}, "by_place": {"about": "r²SCAN's binding at each unlike place that it relaxed, with the charge −1 there and in the perfect crystal.", "columns": ["x from the core's middle (Å)", "y", "the clean site's volume (% over the crystal's)", "nearest atoms", "binding (eV)"], "rows": [[2.1, -0.1, 7.4, "4 Sb at 2.64–2.68 Å", 0.26], [-2.4, 0.0, 7.0, "4 Sb at 2.65–2.68 Å", 0.25], [0.5, 3.4, 5.6, "4 Sb at 2.60–2.72 Å", 0.22], [2.3, 0.0, -0.8, "4 Sb at 2.60–2.63 Å", 0.15], [-8.9, -10.8, 0.1, "4 Sb at 2.61–2.62 Å", 0.02, "between the dislocations"], [1.1, -7.4, -2.6, "4 Sb at 2.58–2.60 Å", 0.01]]}, "structures_in_r²SCAN": {"about": "Of the main states. Atoms are given in Å from the guest, with z along the line, and at the core y normal to {111}. The crystal's nearest neighbours are 2.66 Å apart. A Löwdin charge depends on its basis, and suits only a comparison of the two places.", "clean_core": {"period_ang": 8.67, "in_8.67_ang_of_line": {"rings_of_3_4_5_or_7_atoms": {"5": 3}, "atoms_without_their_four_usual_neighbours": {"Sb bonded to 3 Ga and 1 Sb": 2}}, "shortest_and_longest_bonds_ang": {"Ga–Sb": [2.61, 2.76], "Sb–Sb": [2.93, 2.93]}, "least_and_greatest_bond_angle_deg": [92, 123]}, "at_the_core": {"ang_from_the_core's_middle": 2.1, "side": "level with its middle", "clean_site's_Voronoi_volume_percent_over_the_crystal's": 7.4, "clean_site's_neighbours": {"Sb": 4}, "electron's_potential_energy_at_the_clean_site_over_the_far_atoms'_eV": -0.22, "nearest_atoms": "4 Sb at 2.64–2.68 Å", "ang_off_its_site": 0.02, "host_atoms_that_moved_over_0.3_bonds": 0, "Lowdin_charge_e": 1.15, "moment_added_to_the_cell_muB": 0.0, "charge_correction_eV": 0.04, "atoms": ["Zn 0.00 0.00 0.00", "Sb 1.43 -0.91 2.03", "Sb -0.25 2.57 -0.59", "Sb 1.22 -0.87 -2.18", "Sb -2.24 -1.05 1.02", "Ga -1.57 3.47 1.48", "Ga 0.20 -0.01 4.16", "Ga 2.24 3.53 -0.48", "Ga -2.26 -3.63 0.41", "Ga 1.46 -3.51 -2.12", "Ga 3.87 0.00 1.99", "Ga 3.71 0.01 -2.34", "Ga 1.49 -3.54 2.24", "Ga 0.22 0.00 -4.48", "Sb -0.20 2.61 3.73", "Sb -2.19 -1.09 3.93", "Ga -4.61 0.03 0.77", "Ga -1.53 3.48 -2.81"]}, "in_the_perfect_crystal": {"nearest_atoms": "4 Sb at 2.62 Å", "ang_off_its_site": 0.0, "host_atoms_that_moved_over_0.3_bonds": 0, "Lowdin_charge_e": 1.17, "moment_added_to_the_cell_muB": 0.0, "charge_correction_eV": 0.04, "atoms": ["Zn 0.00 0.00 0.00", "Sb 1.24 -0.87 -2.14", "Sb 1.24 -0.87 2.14", "Sb 0.00 2.62 0.00", "Sb -2.47 -0.87 0.00", "Ga 0.03 -0.02 4.32", "Ga 1.26 -3.51 2.18", "Ga 1.26 -3.51 -2.18", "Ga 0.03 -0.02 -4.32", "Ga -2.52 -3.51 0.00", "Ga -1.23 3.54 2.14", "Ga -3.75 -0.02 2.14", "Ga 2.47 3.54 0.00", "Ga 3.73 -0.02 2.18", "Ga 3.73 -0.02 -2.18", "Ga -1.23 3.54 -2.14", "Ga -3.75 -0.02 -2.14"]}}, "notes_on_the_results": {"doubts": ["Our DFT code warned of gap_may_close in HSE06 and the dielectric-dependent r²SCAN hybrid."]}, "run_times": ["r²SCAN relaxation of the host alone in the dipole's cell, with a search for lower electronic states, in our DFT code (576 atoms): 65 s on one H100.", "a search of a defect's sites and shapes, with the learned potential PET-MAD, 2 runs (576 atoms): 164 to 198 s each on 16 vCPUs (AMD EPYC).", "r²SCAN relaxation of the defect in the dipole's cell, with a search for lower electronic states, in our DFT code, 13 runs (576 atoms): 61 to 127 s each on one H100.", "relaxations with a learned potential, and not DFT, 6 runs (576 atoms): 5 to 13 s each on one shared H100.", "HSE06 single point of the defect in the dipole's cell, with a search for lower electronic states, in our DFT code (576 atoms): 130 s on one H100.", "HSE06 single point of the host alone in the dipole's cell, with a search for lower electronic states, in our DFT code (576 atoms): 136 s on one H100.", "r²SCAN relaxation of carriers that the clean core traps, in the dipole's cell, with a search for lower electronic states, in our DFT code, 2 runs (576 atoms): 65 to 72 s each on one H100.", "HSE06 single point of carriers that the clean core traps, in the dipole's cell, with a search for lower electronic states, in our DFT code (576 atoms): 144 s on one H100.", "dielectric-dependent r²SCAN hybrid single point of the defect in the dipole's cell, with a search for lower electronic states, in our DFT code (576 atoms): 180 s on one H100.", "dielectric-dependent r²SCAN hybrid single point of the host alone in the dipole's cell, with a search for lower electronic states, in our DFT code (576 atoms): 178 s on one H100.", "r²SCAN relaxation of the host alone in the perfect supercell, with a search for lower electronic states, in our DFT code (576 atoms): 57 s on one H100.", "r²SCAN relaxation of the defect in the perfect supercell, with a search for lower electronic states, in our DFT code, 3 runs (576 atoms): 58 to 73 s each on one H100.", "HSE06 single point of the defect in the perfect supercell, with a search for lower electronic states, in our DFT code (576 atoms): 133 s on one H100.", "HSE06 single point of the host alone in the perfect supercell, with a search for lower electronic states, in our DFT code (576 atoms): 136 s on one H100.", "dielectric-dependent r²SCAN hybrid single point of the defect in the perfect supercell, with a search for lower electronic states, in our DFT code (576 atoms): 170 s on one H100.", "dielectric-dependent r²SCAN hybrid single point of the host alone in the perfect supercell, with a search for lower electronic states, in our DFT code (576 atoms): 161 s on one H100."]}